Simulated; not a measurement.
{"series": "Selective deposition: Hf(NEtMe)₄ [tetrakis(ethylmethylamido)hafnium] on each surface", "what_changes": "the surface", "about": "These values are gathered from the members' own records, and the series may have further members that aren't given here. A pair of members is compared in the methods that have both. The methods disagree on it if two put it in opposite orders, each by more than any stated margin, and it's otherwise too close to tell if one is within that margin. Signs are counted likewise. A percentage is null where the mean size is within the margin. Agreement between methods doesn't show that they're right.", "quantities": [{"quantity": "the whole molecule's adsorption energy, in eV", "methods_and_checks": ["Plane-wave PAW DFT on slabs in the DFT code. Learned potentials proposed the structures, r²SCAN+rVV10 converged them, and any other method is a single point on those. Energies have no zero-point terms. The fastest of the searched reactions is taken for each member, by transition-state theory at 250 °C and 10 Pa, so its sort can change along the series. No rate can exceed the gas's collisions with a site. A star marks what is bound to the surface, and an amorphous face is one small patch, whose sites may not be typical. A product can fall back until its by-product leaves, or until a further step uses it up, which is assumed to take a second. An H atom that splits off an arriving molecule on a metal is assumed not to return. This method's transition states missed our check against measurements: r²SCAN+rVV10 put 18 of 19, mostly of small molecules on silicon and metals, lower against the gas than experiments do, and was off by 0.38 eV on average (76% of their mean size, or 3.7 decades in a rate at 250 °C), and rev-vdW-DF2 by 0.30 eV (59%). A second check judged r²SCAN+rVV10's mean errors by pass marks that we fixed beforehand. Its measurements are mostly of small molecules, and its desorptions mostly of weakly bound ones, near 200 K. The 55 free-energy barriers to desorption from metals were 22% off, mostly too high, which passes, but is no better than guessing one value for all (rev-vdW-DF2 was 30% off, mostly too low, and misses). Without Au and Ag r²SCAN+rVV10's error is 32%, which would miss. The 31 on bare oxides and graphite were 18% off, which passes (rev-vdW-DF2 was 29% off, and misses). The 20 prefactors of desorption were 1.5 decades off, mostly too high, which only just passes, but is no better than guessing one value for all. The 16 free-energy barriers to a first reaction on metals were 26% off, mostly too low, which misses (rev-vdW-DF2 was 26% off, mostly too low, and misses). The 14 free-energy barriers to a layer's decomposition on metals were 51% off, mostly too high, which misses, and is no better than guessing one value for all (rev-vdW-DF2 was 50% off, and misses). The worst was four times too high, in a perfect layer that left its fragments no free site, and 3 more layers gave no value. The 10 chances that a precursor reacts at a collision were 4.2 decades off, too high in 8, which misses, and is no better than guessing one value for all (rev-vdW-DF2 was 4.0 decades off, too high in 8, and misses). About half of those references are our estimates from the dose that saturates a face, whereas the calculation is for its best site. The 12 chances that H₂ or CH₄ reacts at a collision with a metal were 1.6 decades off, too high in 12, which passes (rev-vdW-DF2 was 1.0 decades off, too high in 10, and passes). The 43 full layers' densities were 27% off, which misses. On metals the outcome was right for 42 of 43 molecules that react on heating, and 18 of 27 that leave whole, which misses. Another 5 of its slowest cases hadn't ended. No rate was checked for a precursor of Mo, Ru or Hf, on a native oxide, or for any precursor on a layer. These are calculated steps on ideal slabs, and no forecast of whether or where a film grows, even where the methods agree. A rule that we built on such steps called 22 of 50 published cases of selective deposition rightly (44%), where always saying “no selectivity” gets 25."], "members": [{"member": "4H-SiC(0001), with one H on each top Si atom", "note": "Its cell is the wider one.", "r²SCAN+rVV10": -0.65, "rev-vdW-DF2": -0.62, "optB88-vdW": -0.89, "HSE06-D3(BJ)": -0.85, "ωB97M-V": -0.81}, {"member": "4H-SiC(0001), with one OH on each top Si atom", "note": "Its cell is the wider one.", "r²SCAN+rVV10": -0.82, "rev-vdW-DF2": -0.68, "optB88-vdW": -1.05, "HSE06-D3(BJ)": -0.85, "ωB97M-V": -0.91}, {"member": "AlN(0001), with NH₂ on three in four of the top Al atoms and NH₃ on the rest", "note": "The bound molecule comes within 2.7 Å of its periodic image, so its energy includes that contact.", "r²SCAN+rVV10": -0.99, "rev-vdW-DF2": -0.88, "optB88-vdW": -1.31, "HSE06-D3(BJ)": -1.04, "ωB97M-V": -1.13}, {"member": "Cu₂O(100) with 5.6 bridging OH per nm² (a model of copper's native oxide)", "r²SCAN+rVV10": -1.5, "rev-vdW-DF2": -1.11, "optB88-vdW": -1.51, "HSE06-D3(BJ)": -1.6}, {"member": "Mo(110), with half a layer of O in threefold hollows (2×1)", "note": "The bound molecule comes within 2.7 Å of its periodic image, so its energy includes that contact. The bound molecule has a bond far longer than in the gas (Hf–N, by 21%), so it's only loosely called whole.", "r²SCAN+rVV10": -3.12, "rev-vdW-DF2": -2.53, "optB88-vdW": -2.88}, {"member": "Ru(0001), with a full layer of H in fcc hollows", "note": "The bound molecule comes within 2.6 Å of its periodic image, so its energy includes that contact. A ligand's leaving with one of the face's H wasn't among the sorts that were searched, and its top might be lower.", "r²SCAN+rVV10": -1.25, "optB88-vdW": -1.42}, {"member": "Ru(0001), with a quarter layer of O in hcp hollows (2×2)", "note": "The bound molecule comes within 2.4 Å of its periodic image, so its energy includes that contact.", "r²SCAN+rVV10": -3.12, "rev-vdW-DF2": -2.51, "optB88-vdW": -2.84}, {"member": "Si(100)-(2×1), with one Cl on each dimer atom", "note": "The bound molecule comes within 2.8 Å of its periodic image, so its energy includes that contact. In r²SCAN+rVV10 the bound molecule closes the slab's gap, so part of an electron has probably moved between them, and the binding may depend more than usual on the cell and the functional.", "r²SCAN+rVV10": -0.76, "rev-vdW-DF2": -0.7, "optB88-vdW": -1.04, "HSE06-D3(BJ)": -0.81}, {"member": "Si(100)-(2×1), with one H on each dimer atom", "note": "Our H-terminated Si(100) is taken to keep all its H, but a dimer's loss of H₂ costs only 2.2 eV on average in r²SCAN+rVV10. So a hot face has some bare dimers, whose reactions are left out, and can outweigh those that are given.", "r²SCAN+rVV10": -0.79, "rev-vdW-DF2": -0.76, "optB88-vdW": -1.07, "HSE06-D3(BJ)": -0.95, "ωB97M-V": -1.0}, {"member": "Si(100)-(2×1), with one NH₂ and one H on each dimer, and every NH₂ on the same side of the row", "note": "The bound molecule comes within 3.0 Å of its periodic image, so its energy includes that contact.", "r²SCAN+rVV10": -0.98, "rev-vdW-DF2": -0.85, "optB88-vdW": -1.21, "HSE06-D3(BJ)": -1.04, "ωB97M-V": -1.12}, {"member": "Si(100)-(2×1), with one OH and one H on each dimer, and every OH on the same side of the row", "note": "The bound molecule comes within 2.7 Å of its periodic image, so its energy includes that contact.", "rev-vdW-DF2": -1.14, "optB88-vdW": -1.5, "HSE06-D3(BJ)": -1.29, "ωB97M-V": -1.34}, {"member": "Si(110), with one H on each top Si atom", "note": "The bound molecule comes within 2.7 Å of its periodic image, so its energy includes that contact.", "r²SCAN+rVV10": -0.72, "rev-vdW-DF2": -0.73, "optB88-vdW": -1.04, "HSE06-D3(BJ)": -0.89, "ωB97M-V": -0.86}, {"member": "Si₀.₅Ge₀.₅(100)-(2×1), with one H on each dimer atom", "note": "The bound molecule comes within 2.4 Å of its periodic image, so its energy includes that contact. Our H-terminated SiGe(100) is taken to keep all its H, but a dimer's loss of H₂ costs only 1.7 eV on average in r²SCAN+rVV10. So a hot face has some bare dimers, whose reactions are left out, and can outweigh those that are given.", "r²SCAN+rVV10": -0.84, "rev-vdW-DF2": -0.78, "optB88-vdW": -1.1, "HSE06-D3(BJ)": -1.03, "ωB97M-V": -1.01}, {"member": "TiN(111), with a full layer of F in the places of the next N", "note": "The bound molecule comes within 2.5 Å of its periodic image, so its energy includes that contact.", "r²SCAN+rVV10": -0.98, "rev-vdW-DF2": -0.83, "optB88-vdW": -1.29}, {"member": "TiN(111), with a full layer of O in the places of the next N, and H on one O in three", "note": "Its cell is the wider one. Our oxidised TiN ends in a closed, ordered layer, in which each O is bonded to three Ti, with no terminal OH or open Ti. In r²SCAN+rVV10 at 250 °C, eight inhibitors reacted 3 to 26 decades more slowly on it than on our amorphous TiO₂, so a real, disordered oxide on TiN may be far more reactive.", "r²SCAN+rVV10": -1.27, "optB88-vdW": -1.43}, {"member": "W(110), with half a layer of O in threefold hollows (2×1)", "note": "The bound molecule comes within 2.6 Å of its periodic image, so its energy includes that contact.", "r²SCAN+rVV10": -2.73, "rev-vdW-DF2": -2.17, "optB88-vdW": -2.48}, {"member": "a disordered RuO₂ layer on Ru(0001), with 3.8 OH per nm² (a model of ruthenium's native oxide)", "note": "The face has rearranged under the bound molecule, in that 1 of its Ru–O bonds parted. The binding includes that, and no barrier to it was searched for. In r²SCAN+rVV10 the sizes of the face's moments grow by 5 μB in all under the bound molecule, and the binding includes that change. The search for poses also met a reacted state (Hf(NEtMe)₄ → HfC₁₂H₃₂N₄(H)*, with what it took from the face in brackets) at about -3.7 eV in r²SCAN+rVV10, below the bound molecule and every product on the surface that is given. No path to it is given, so the molecule may be held more firmly than these values and rates suggest.", "r²SCAN+rVV10": -3.04, "rev-vdW-DF2": -2.01, "optB88-vdW": -2.51}, {"member": "amorphous Al₂O₃ with 7.2 OH per nm²", "note": "Its cell is the wider one.", "r²SCAN+rVV10": -1.91, "rev-vdW-DF2": -1.59, "optB88-vdW": -2.0, "HSE06-D3(BJ)": -1.91, "ωB97M-V": -2.08}, {"member": "amorphous HfO₂ with 6.7 F per nm²", "note": "The bound molecule comes within 3.0 Å of its periodic image, so its energy includes that contact.", "r²SCAN+rVV10": -2.87, "rev-vdW-DF2": -2.22, "optB88-vdW": -2.77, "HSE06-D3(BJ)": -2.94, "ωB97M-V": -3.03}, {"member": "amorphous HfO₂ with 6.7 OH per nm²", "note": "The bound molecule comes within 2.6 Å of its periodic image, so its energy includes that contact. The face has rearranged under the bound molecule, in that 1 of its Hf–O bonds parted. The binding includes that, and no barrier to it was searched for.", "r²SCAN+rVV10": -2.19, "rev-vdW-DF2": -1.8, "optB88-vdW": -2.23, "HSE06-D3(BJ)": -2.26, "ωB97M-V": -2.36}, {"member": "amorphous MoO₃ with 4.1 OH per nm² (a model of molybdenum's native oxide)", "note": "In r²SCAN+rVV10 both the bound molecule and the face have gained spin, so an electron has probably moved between them, and the binding includes that. D3's coefficients for Mo switch near these structures, by a step of about 0.18 eV for each such atom, so HSE06-D3(BJ)'s values are less sure.", "r²SCAN+rVV10": -2.21, "rev-vdW-DF2": -1.84, "optB88-vdW": -2.35, "HSE06-D3(BJ)": -2.11}, {"member": "amorphous SiO₂ with 4.1 OH per nm²", "r²SCAN+rVV10": -1.71, "rev-vdW-DF2": -1.52, "optB88-vdW": -1.96, "HSE06-D3(BJ)": -1.72, "ωB97M-V": -1.78}, {"member": "amorphous SiO₂ with 4.1 Si–CH₃ per nm²", "r²SCAN+rVV10": -0.86, "rev-vdW-DF2": -0.78, "optB88-vdW": -1.23, "HSE06-D3(BJ)": -1.02, "ωB97M-V": -0.98}, {"member": "amorphous Si₂N₂O with 1.7 NH₂, 3.4 OH and 3.4 NH per nm²", "note": "The bound molecule comes within 2.8 Å of its periodic image, so its energy includes that contact.", "r²SCAN+rVV10": -1.35, "rev-vdW-DF2": -1.14, "optB88-vdW": -1.58, "HSE06-D3(BJ)": -1.4, "ωB97M-V": -1.41}, {"member": "amorphous Si₃N₄ with 4.3 F and 4.3 NH per nm²", "note": "The bound molecule comes within 2.3 Å of its periodic image, so its energy includes that contact.", "r²SCAN+rVV10": -1.31, "rev-vdW-DF2": -1.11, "optB88-vdW": -1.53, "HSE06-D3(BJ)": -1.48, "ωB97M-V": -1.51}, {"member": "amorphous Si₃N₄ with 4.3 NH₂ and 4.3 NH per nm²", "note": "Its cell is the wider one.", "r²SCAN+rVV10": -1.25, "rev-vdW-DF2": -0.99, "optB88-vdW": -1.36, "HSE06-D3(BJ)": -1.36, "ωB97M-V": -1.38}, {"member": "amorphous Ta₂O₅ with 4.7 OH per nm²", "note": "The bound molecule comes within 2.7 Å of its periodic image, so its energy includes that contact.", "r²SCAN+rVV10": -2.12, "rev-vdW-DF2": -1.77, "optB88-vdW": -2.23, "HSE06-D3(BJ)": -2.26, "ωB97M-V": -2.23}, {"member": "amorphous WO₃ with 4.1 OH per nm² (a model of tungsten's native oxide)", "note": "D3's coefficients for W switch near these structures, by a step of about 0.13 eV for each such atom, so HSE06-D3(BJ)'s values are less sure.", "r²SCAN+rVV10": -1.91, "rev-vdW-DF2": -1.57, "optB88-vdW": -2.05, "HSE06-D3(BJ)": -1.82}, {"member": "bare C54-TiSi₂(001)", "note": "The face has rearranged under the bound molecule, in that 3 of its Si–Si bonds parted. The binding includes that, and no barrier to it was searched for.", "r²SCAN+rVV10": -3.25, "rev-vdW-DF2": -3.01, "optB88-vdW": -3.18}, {"member": "bare Co(0001)", "note": "Its cell is the wider one.", "r²SCAN+rVV10": -2.61, "rev-vdW-DF2": -2.08, "optB88-vdW": -2.28}, {"member": "bare Cu(100)", "note": "The bound molecule comes within 2.3 Å of its periodic image, so its energy includes that contact.", "r²SCAN+rVV10": -2.22, "rev-vdW-DF2": -1.56, "optB88-vdW": -1.82}, {"member": "bare Cu(111)", "note": "Its cell is the wider one.", "r²SCAN+rVV10": -1.93, "rev-vdW-DF2": -1.32, "optB88-vdW": -1.54}, {"member": "bare Mo(110)", "note": "The bound molecule comes within 2.6 Å of its periodic image, so its energy includes that contact.", "r²SCAN+rVV10": -3.63, "rev-vdW-DF2": -3.18, "optB88-vdW": -3.23}, {"member": "bare NiAl(110)", "note": "The bound molecule comes within 2.1 Å of its periodic image, so its energy includes that contact.", "r²SCAN+rVV10": -2.2, "rev-vdW-DF2": -1.97, "optB88-vdW": -2.27}, {"member": "bare Pt(111)", "note": "The bound molecule comes within 2.5 Å of its periodic image, so its energy includes that contact.", "r²SCAN+rVV10": -4.21, "rev-vdW-DF2": -3.41, "optB88-vdW": -3.65}, {"member": "bare Ru(0001)", "note": "The bound molecule comes within 2.4 Å of its periodic image, so its energy includes that contact.", "r²SCAN+rVV10": -3.86, "rev-vdW-DF2": -3.09, "optB88-vdW": -3.1}, {"member": "bare TiC(100)", "note": "The bound molecule comes within 2.7 Å of its periodic image, so its energy includes that contact.", "r²SCAN+rVV10": -2.44, "rev-vdW-DF2": -2.11, "optB88-vdW": -2.39}, {"member": "bare TiN(100)", "note": "The bound molecule comes within 2.4 Å of its periodic image, so its energy includes that contact.", "r²SCAN+rVV10": -2.88, "rev-vdW-DF2": -2.33, "optB88-vdW": -2.68}, {"member": "bare W(110)", "note": "The bound molecule comes within 2.4 Å of its periodic image, so its energy includes that contact.", "r²SCAN+rVV10": -3.84, "rev-vdW-DF2": -3.23, "optB88-vdW": -3.2}, {"member": "bare WC(0001), ending in W", "note": "The bound molecule comes within 2.4 Å of its periodic image, so its energy includes that contact. The search for poses also met a reacted state (Hf(NEtMe)₄ → HfC₁₂H₃₁N₄* + H*) at about -5.3 eV in r²SCAN+rVV10, below the bound molecule and every product on the surface that is given. No path to it is given, so the molecule may be held more firmly than these values and rates suggest.", "r²SCAN+rVV10": -3.94, "rev-vdW-DF2": -3.56, "optB88-vdW": -3.62}, {"member": "chlorinated monoclinic HfO₂(-111), with 2.3 terminal Cl and 6.9 bridging Cl per nm²", "r²SCAN+rVV10": -0.82, "rev-vdW-DF2": -0.72, "optB88-vdW": -1.05, "HSE06-D3(BJ)": -1.01}, {"member": "dried amorphous SiO₂, with strained, exposed Si and 1.4 free OH per nm²", "rev-vdW-DF2": -3.34, "optB88-vdW": -3.74, "HSE06-D3(BJ)": -3.75, "ωB97M-V": -3.89}, {"member": "methylated amorphous SiO₂ (a model of SiOCH), with 2.8 Si–CH₃ and 1.4 OH per nm²", "r²SCAN+rVV10": -1.09, "rev-vdW-DF2": -0.99, "optB88-vdW": -1.39, "HSE06-D3(BJ)": -1.19, "ωB97M-V": -1.12}, {"member": "α-cristobalite SiO₂(101) with 4.9 Cl per nm²", "r²SCAN+rVV10": -0.7, "rev-vdW-DF2": -0.64, "optB88-vdW": -0.98, "HSE06-D3(BJ)": -0.81, "ωB97M-V": -0.8}, {"member": "α-cristobalite SiO₂(101) with 4.9 NH₂ per nm²", "rev-vdW-DF2": -0.71, "optB88-vdW": -1.12, "HSE06-D3(BJ)": -0.96, "ωB97M-V": -1.03}, {"member": "α-cristobalite SiO₂(101) with 4.9 Si–H per nm²", "r²SCAN+rVV10": -0.68, "rev-vdW-DF2": -0.61, "optB88-vdW": -0.96, "HSE06-D3(BJ)": -0.86, "ωB97M-V": -0.79}, {"member": "β-Si₃N₄(0001) with 6.0 Cl and 6.0 NH per nm²", "r²SCAN+rVV10": -0.67, "rev-vdW-DF2": -0.59, "optB88-vdW": -0.9, "HSE06-D3(BJ)": -0.78, "ωB97M-V": -0.78}, {"member": "β-Si₃N₄(0001) with 6.0 OH and 6.0 NH per nm²", "r²SCAN+rVV10": -1.12, "rev-vdW-DF2": -1.01, "optB88-vdW": -1.36, "HSE06-D3(BJ)": -1.2, "ωB97M-V": -1.12}]}, {"quantity": "the energy of the fastest reaction's top, from the reactants, in eV"}, {"quantity": "the fastest reaction's barrier from the bound molecule, in eV"}, {"quantity": "the fastest reaction's effective free-energy barrier G at 250 °C and 10 Pa, in eV, such that its rate for a site is (kT/h) exp(−G/kT)"}]}